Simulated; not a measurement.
{"series": "Ni adatoms on Ta(110), under strain", "what_changes": "the biaxial strain", "about": "These values are gathered from the members' own records, and the series may have further members that aren't given here. A pair of members is compared in the methods that have both. The methods disagree on it if two put it in opposite orders, each by more than any stated margin, and it's otherwise too close to tell if one is within that margin. Signs are counted likewise. A percentage is null where the mean size is within the margin. Agreement between methods doesn't show that they're right.", "quantities": [{"quantity": "barrier for hopping, in the easiest direction, in eV", "methods_and_checks": [{"for": ["3% of biaxial compression", "1.5% of biaxial compression", "1.5% of biaxial tension", "3% of biaxial tension"], "about": "Plane-wave PAW in the DFT code. Sites and paths were searched on a learned potential that was corrected to each member's first method, and were converged in every semilocal one, while any hybrid's values are single points. A barrier for hopping is the highest saddle on the lowest route that was found from the adatom's lowest site to a copy of it, less that site's energy. On flat faces, mostly of metals, r²SCAN+rVV10's barriers have a median error of 26% against 87 measurements, which misses our mark of 20%. No strained, capped, alloyed or partly covered metal was among them."}, {"for": ["no strain"], "about": "Plane-wave PAW in the DFT code. Sites and paths were searched on a learned potential that was corrected to each member's first method, and were converged in every semilocal one, while any hybrid's values are single points. A barrier for hopping is the highest saddle on the lowest route that was found from the adatom's lowest site to a copy of it, less that site's energy. On flat faces, mostly of metals, r²SCAN+rVV10's barriers have a median error of 26% against 87 measurements, which misses our mark of 20%."}], "members": [{"member": "3% of biaxial compression", "r²SCAN+rVV10": 0.468, "PBEsol": 0.472, "RPBE": 0.443}, {"member": "1.5% of biaxial compression", "r²SCAN+rVV10": 0.468, "PBEsol": 0.481, "RPBE": 0.447}, {"member": "no strain", "r²SCAN+rVV10": 0.494, "PBEsol": 0.507, "RPBE": 0.465}, {"member": "1.5% of biaxial tension", "r²SCAN+rVV10": 0.515, "PBEsol": 0.531, "RPBE": 0.479}, {"member": "3% of biaxial tension", "note": "Its own record lists a doubt.", "r²SCAN+rVV10": 0.532, "PBEsol": 0.549, "RPBE": 0.492}], "agreement": {"margin": 0.02, "all methods": {"on_each_member's_sign": {"agree": 5, "disagree": 0}, "on_each_pair's_order": {"agree": 6, "disagree": 0, "too_close_to_tell": 4}}, "PBEsol against r²SCAN+rVV10": {"on_each_member's_sign": {"agree": 5, "disagree": 0}, "on_each_pair's_order": {"agree": 8, "disagree": 0, "too_close_to_tell": 2}, "mean_difference": 0.0126, "mean_absolute_difference_as_percent_of_the_mean_size": 2.5, "mean_absolute_difference_in_changes_between_members_as_percent_of_their_mean_size": 16.6}, "RPBE against r²SCAN+rVV10": {"on_each_member's_sign": {"agree": 5, "disagree": 0}, "on_each_pair's_order": {"agree": 6, "disagree": 0, "too_close_to_tell": 4}, "mean_difference": -0.0302, "mean_absolute_difference_as_percent_of_the_mean_size": 6.1, "mean_absolute_difference_in_changes_between_members_as_percent_of_their_mean_size": 28.0}}}, {"quantity": "adsorption energy, in eV", "methods_and_checks": ["Plane-wave PAW in the DFT code. Sites and paths were searched on a learned potential that was corrected to each member's first method, and were converged in every semilocal one, while any hybrid's values are single points. An adsorption energy is from the clean slab and the free atom, and is negative where the atom binds. Against 26 measured adsorption energies of metal atoms, nearly all on metals, r²SCAN+rVV10's median error is 26% (0.53 eV; always guessing the measured median gives 15%), and it binds too strongly in 21. That misses our mark of 10%."], "members": [{"member": "3% of biaxial compression", "r²SCAN+rVV10": -4.989, "PBEsol": -5.581, "RPBE": -4.577}, {"member": "1.5% of biaxial compression", "r²SCAN+rVV10": -4.984, "PBEsol": -5.578, "RPBE": -4.564}, {"member": "no strain", "r²SCAN+rVV10": -4.977, "PBEsol": -5.596, "RPBE": -4.561}, {"member": "1.5% of biaxial tension", "r²SCAN+rVV10": -4.954, "PBEsol": -5.602, "RPBE": -4.544}, {"member": "3% of biaxial tension", "note": "Its own record lists a doubt.", "r²SCAN+rVV10": -4.935, "PBEsol": -5.579, "RPBE": -4.524}], "agreement": {"margin": 0.02, "all methods": {"on_each_member's_sign": {"agree": 5, "disagree": 0}, "on_each_pair's_order": {"agree": 0, "disagree": 2, "too_close_to_tell": 8}}, "PBEsol against r²SCAN+rVV10": {"on_each_member's_sign": {"agree": 5, "disagree": 0}, "on_each_pair's_order": {"agree": 0, "disagree": 2, "too_close_to_tell": 8}, "mean_difference": -0.619, "mean_absolute_difference_as_percent_of_the_mean_size": 12.5, "mean_absolute_difference_in_changes_between_members_as_percent_of_their_mean_size": 117.4}, "RPBE against r²SCAN+rVV10": {"on_each_member's_sign": {"agree": 5, "disagree": 0}, "on_each_pair's_order": {"agree": 4, "disagree": 0, "too_close_to_tell": 6}, "mean_difference": 0.414, "mean_absolute_difference_as_percent_of_the_mean_size": 8.3, "mean_absolute_difference_in_changes_between_members_as_percent_of_their_mean_size": 18.1}}}]}